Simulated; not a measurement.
{"formula": "SrPtGe2", "space_group": "Cmcm", "property": "relaxed structure and formation energy", "method": {"name": "r²SCAN", "program": "dft", "known_error": "On alloys and other crystals with few anions or none in our tests, it missed measured formation enthalpies by 0.05 eV per atom and volumes by 1.5% on average. Its competing phases and elements may have used one too. Put on one zero, their energies agreed within 0.13 meV per atom in nine of ten, but about one magnetic run in fifty ended in another state."}, "notes": ["A learned potential took the relaxation's first steps, and DFT finished it. No distortion of lower symmetry was looked for, except any that an order of spins or orbitals brings, so the crystal may be unstable against one.", "The values with spin–orbit coupling rest on a further run, with no atom moved. All the others leave it out.", "The hull is built from a list of measured and predicted phases of these elements, in the same method. Most of those were relaxed by a learned potential and then loosely by DFT, which in a few left the potential's cell as it was.", "In our tests the cohesive energies of 22 transition metals missed by 0.4 eV per atom on average, and a compound carries its elements' errors in proportion.", "The states at the Fermi level are averaged over about 0.1 eV.", "A label such as Ge1 counts that element's sites, in the structure's order.", "The formation energy is relative to fcc Sr (ferromagnetic in r²SCAN, unlike the real metal; the moments lower it by about 8 meV per atom), fcc Pt and diamond Ge."], "caution": "Some of these results are doubtful; see the notes after them.", "structure": {"cell": {"a": 4.542, "b": 17.693, "c": 4.325}, "sites": [["Sr", "4c", 0, 0.1074, 0.25], ["Pt", "4c", 0, 0.32, 0.25], ["Ge", "4c", 0, 0.4601, 0.25], ["Ge", "4c", 0, 0.7515, 0.25]], "relaxed_in": "r²SCAN", "before_relaxation": {"source": "a calculated one from the Alexandria database", "space_group": "Cmcm", "cell": {"a": 4.571, "b": 17.956, "c": 4.337}, "sites": [["Sr", "4c", 0, 0.1068, 0.25], ["Pt", "4c", 0, 0.3213, 0.25], ["Ge", "4c", 0, 0.4603, 0.25], ["Ge", "4c", 0, 0.7517, 0.25]]}}, "values": {"formation_energy_eV_per_atom": -0.791, "energy_above_hull_meV_per_atom": 0, "cohesive_energy_eV_per_atom": 4.6, "band_gap_eV": 0.0, "states_at_fermi_level_per_eV_per_atom": 0.42, "unenhanced_sommerfeld_coefficient_mJ_per_K2_per_mol_of_atoms": 1.0, "density_g_per_cm3": 8.18, "volume_Å3_per_atom": 21.72, "magnetic_order": "none", "formation_energy_with_spin_orbit_eV_per_atom": -0.782, "band_gap_with_spin_orbit_eV": 0.0, "states_at_fermi_level_with_spin_orbit_per_eV_per_atom": 0.41, "dimensions_of_bonding": 3, "is_polar": false, "nearest_neighbours_Å": {"Pt–Ge": 2.48, "Sr–Ge": 3.3}, "neighbours": {"Sr": "10 Ge at 3.30 to 3.46 Å and 4 Pt at 3.39 Å", "Pt": "5 Ge (1 at 2.48, 2 at 2.51 and 2 at 2.57 Å) and 4 Sr at 3.39 Å", "Ge1": "1 Pt at 2.48 Å, 2 Ge at 2.58 Å and 6 Sr (4 at 3.36 and 2 at 3.46 Å)", "Ge2": "4 Pt (2 at 2.51 and 2 at 2.57 Å), 4 Ge at 3.14 Å and 4 Sr (2 at 3.30 and 2 at 3.41 Å)"}, "shortest_distances_of_other_pairs_Å": {"Pt–Pt": 4.0}, "lowest_mixture_of_other_formulas": [{"formula": "SrPtGe3", "space_group": "I4mm", "share_of_atoms": 0.625, "formation_energy_eV_per_atom": -0.657, "structure_is_from": "the Materials Project"}, {"formula": "SrPtGe", "space_group": "P2_13", "share_of_atoms": 0.375, "formation_energy_eV_per_atom": -0.996, "structure_is_from": "the Materials Project"}], "energy_above_that_mixture_meV_per_atom": -6}, "notes_on_the_results": {"notes": ["Learned potentials relaxed some other structures of this formula and put them higher, and DFT didn't calculate them, so one may still be lower. The nearest is in space group Immm, and is estimated to lie about 45 meV per atom higher.", "The relaxed crystal is itself among the listed phases, one built by analogy with a form of SrNiGe₂.", "No lower state came from starting with parallel or opposed spins."]}, "run_times": {"relaxation_and_ground_state": ["The learned potential PET-MAD, first guess at the structure, which DFT may not use (8 atoms): 16 s on 4 vCPUs (AMD EPYC).", "r²SCAN single point, 8 runs (8 atoms): from 12 s (196 k-points, light settings) to 33 s (512 k-points) on 4 vCPUs (AMD EPYC), summing to 2.5 min.", "r²SCAN single point, 4 runs (16 atoms, spin-polarised, light settings): from 11 s to 16 s (both of those: 98 k-points) on 16 vCPUs (AMD EPYC), summing to 54 s.", "r²SCAN relaxation, 2 runs (8 atoms): 11 s (280 k-points, 6 steps) and 16 s (512 k-points, 5 steps) on 16 vCPUs (AMD EPYC).", "r²SCAN single point with band energies (8 atoms, 270 k-points, bands at 238 k-points): 12 s on 16 vCPUs (AMD EPYC).", "r²SCAN single point with density of states (8 atoms, 140 k-points, 1,120-point k-mesh for the density of states): 14 s on 16 vCPUs (AMD EPYC).", "r²SCAN+SOC single point with density of states (8 atoms, 140 k-points, 1,120-point k-mesh for the density of states): 29 s on 16 vCPUs (AMD EPYC).", "Together these used 47 vCPU-minutes."]}}